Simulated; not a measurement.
{"formula": "ZrSnSe3S", "space_group": "Pmn2_1", "property": "spin–orbit splittings at the band edges", "method": {"name": "r²SCAN with spin–orbit coupling", "program": "dft", "known_error": "In our tests on 11 semiconductors with no atom heavier than tellurium, r²SCAN's split-off energies were typically 5% under the measured ones (in Carrier and Wei, arXiv:cond-mat/0403409), while its gaps are usually too narrow, and its spin splittings have had only one test against measurement (Sakano et al., arXiv:1205.3005)."}, "notes": ["The bands, and so the gap, were made self-consistent with spin–orbit coupling, with no atom moved.", "The remaining notes are on the crystal's structure and ground state.", "With spin–orbit coupling a gap in r²SCAN+rVV10 is usually too narrow, so it needn't be nearer the real one than the gap without."], "caution": "The crystal's structure or ground state is in some doubt; see the notes after the results.", "values": {"r²SCAN_gap_without_the_coupling_eV": 0.14, "r²SCAN_gap_with_the_coupling_eV": 0.0}, "structure": {"cell": {"a": 3.763, "b": 6.657, "c": 12.329}, "sites": [["Zr", "2a", 0, 0.0911, 0], ["Sn", "2a", 0, 0.4014, 0.4752], ["Se", "2a", 0, 0.0628, 0.3603], ["Se", "2a", 0, 0.4161, 0.8579], ["Se", "2a", 0, 0.7376, 0.1124], ["S", "2a", 0, 0.7494, 0.6035]], "relaxed_in": "r²SCAN+rVV10", "starting_structure": "a calculated one from the Open Quantum Materials Database"}, "ground_state": {"method": "r²SCAN+rVV10", "program": "dft", "energy_above_hull_meV_per_atom": 74, "magnetic_order": "none"}, "notes_on_the_results": {"notes": ["With the coupling any gap is under 0.05 eV in this functional, so there are no band edges to tell of.", "HSE06 with the coupling keeps a gap, of 0.39 eV.", "The remaining notes are on the crystal's structure and ground state.", "The crystal's relaxation moved far from the starting structure.", "In r²SCAN+rVV10, a gap as narrow as this crystal's is often half the real one, or less.", "Spin–orbit coupling takes the ground state's density of states at the Fermi level from 0.00 to 0.04 per eV per atom."]}, "run_times": {"this_property": ["r²SCAN single point, 2 runs (12 atoms): 12 s (30 k-points) and 22 s (112 k-points) on 4 vCPUs (AMD EPYC).", "r²SCAN single point with band energies (12 atoms, 72 k-points, bands at 99 k-points): 16 s on 16 vCPUs (AMD EPYC).", "r²SCAN single point with band energies (12 atoms, 72 k-points, bands at 16 k-points): 21 s on 4 vCPUs (AMD EPYC).", "r²SCAN+SOC single point with band energies (12 atoms, 60 k-points, with a search for the band edges over many further k-points): 54 s on 16 vCPUs (AMD EPYC).", "Together these used 22 vCPU-minutes."]}}